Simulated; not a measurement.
{"series": "Crystals in I4/mmm with 2 As, 2 Pd and 1 X in the primitive cell: Hall coefficients", "what_changes": "the element X, and at times its site or the structure's type", "about": "These values are gathered from the members' own records, and the series may have further members that aren't given here. A pair of members is compared in the methods that have both. The methods disagree on it if two put it in opposite orders, each by more than any stated margin, and it's otherwise too close to tell if one is within that margin. Signs are counted likewise. A percentage is null where the mean size is within the margin. Agreement between methods doesn't show that they're right.", "quantities": [{"quantity": "the mean weak-field Hall coefficient at 295 K, for equal mean free paths, in 1e-10 m³/C", "methods_and_checks": ["Plane-wave PAW DFT, on perfect crystals at zero pressure, some of which may really be disordered, or stable only at another pressure or temperature. The main method is r²SCAN. Every method takes the main one's 0 K lattice. The transport is semiclassical, and the scattering isn't calculated: all states are assumed to have equal paths. The mean is a third of the Hall tensor's trace, and is negative for electrons. Our Hall coefficients missed their lab check, which was fixed beforehand for equal paths. In 15 nonmagnetic compounds at room temperature, two of them silicides and none an aluminide, the main method's differed from the measured ones by a median 59%, with one sign wrong, and 5 of 14 elements' signs were wrong too. For equal times the compounds' differed by 57%, with no sign wrong. With the phonons' own scattering they differed by 39%, with no sign wrong, in the 14 that gave a value. Most of the measurements are of films or were read off figures, and three doubtful ones were left out. Other studies of three of our worst misses, which we looked for only afterwards, differ from those used by up to tenfold and lie nearer to ours, so these figures may overstate our errors up to twofold."], "members": [{"member": "CaPd2As2 (I4/mmm)", "note": "In HSE06 the program warned of a possible lower state, with a gap or unpaired spins, though true metals can get that warning too. None was searched for. In r²SCAN its bands' parts of the mean Hall coefficient for equal paths nearly cancel, so unequal scattering could change even its sign.", "r²SCAN": -0.414, "PBEsol": -0.444, "LAK": -0.357, "HSE06": -0.44, "r²SCAN with spin–orbit coupling": -0.414}, {"member": "SrPd2As2 (I4/mmm)", "note": "In HSE06 the program warned of a possible lower state, with a gap or unpaired spins, though true metals can get that warning too. None was searched for. For a field along at least one axis, the Hall coefficient's sign depends on the scattering. In r²SCAN its bands' parts of the mean Hall coefficient for equal paths nearly cancel, so unequal scattering could change even its sign.", "r²SCAN": -0.333, "PBEsol": -0.339, "LAK": -0.306, "HSE06": -0.441, "r²SCAN with spin–orbit coupling": -0.324}, {"member": "LaPd2As2 (I4/mmm)", "r²SCAN": 3.42, "PBEsol": 3.49, "LAK": 3.43, "HSE06": 3.86, "r²SCAN with spin–orbit coupling": 3.41}], "agreement": {"margin": 0.05, "all methods": {"on_each_member's_sign": {"agree": 3, "disagree": 0}, "on_each_pair's_order": {"agree": 2, "disagree": 0, "too_close_to_tell": 1}}, "PBEsol against r²SCAN": {"on_each_member's_sign": {"agree": 3, "disagree": 0}, "on_each_pair's_order": {"agree": 3, "disagree": 0}, "mean_difference": 0.0113, "mean_absolute_difference_as_percent_of_the_mean_size": 2.5, "mean_absolute_difference_in_changes_between_members_as_percent_of_their_mean_size": 2.6}, "LAK against r²SCAN": {"on_each_member's_sign": {"agree": 3, "disagree": 0}, "on_each_pair's_order": {"agree": 3, "disagree": 0}, "mean_difference": 0.0313, "mean_absolute_difference_as_percent_of_the_mean_size": 2.3, "mean_absolute_difference_in_changes_between_members_as_percent_of_their_mean_size": 1.2}, "HSE06 against r²SCAN": {"on_each_member's_sign": {"agree": 3, "disagree": 0}, "on_each_pair's_order": {"agree": 2, "disagree": 0, "too_close_to_tell": 1}, "mean_difference": 0.102, "mean_absolute_difference_as_percent_of_the_mean_size": 13.8, "mean_absolute_difference_in_changes_between_members_as_percent_of_their_mean_size": 14.3}, "r²SCAN with spin–orbit coupling against r²SCAN": {"on_each_member's_sign": {"agree": 3, "disagree": 0}, "on_each_pair's_order": {"agree": 3, "disagree": 0}, "mean_difference": -0.000333, "mean_absolute_difference_as_percent_of_the_mean_size": 0.5, "mean_absolute_difference_in_changes_between_members_as_percent_of_their_mean_size": 0.5}}}, {"quantity": "the mean weak-field Hall coefficient at 295 K, for equal relaxation times, in 1e-10 m³/C", "methods_and_checks": ["Plane-wave PAW DFT, on perfect crystals at zero pressure, some of which may really be disordered, or stable only at another pressure or temperature. The main method is r²SCAN. Every method takes the main one's 0 K lattice. The transport is semiclassical, and the scattering isn't calculated: all states are assumed to have equal times. The mean is a third of the Hall tensor's trace, and is negative for electrons. Our Hall coefficients missed their lab check, which was fixed beforehand for equal paths. In 15 nonmagnetic compounds at room temperature, two of them silicides and none an aluminide, the main method's differed from the measured ones by a median 59%, with one sign wrong, and 5 of 14 elements' signs were wrong too. For equal times the compounds' differed by 57%, with no sign wrong. With the phonons' own scattering they differed by 39%, with no sign wrong, in the 14 that gave a value. Most of the measurements are of films or were read off figures, and three doubtful ones were left out. Other studies of three of our worst misses, which we looked for only afterwards, differ from those used by up to tenfold and lie nearer to ours, so these figures may overstate our errors up to twofold."], "members": [{"member": "CaPd2As2 (I4/mmm)", "note": "In HSE06 the program warned of a possible lower state, with a gap or unpaired spins, though true metals can get that warning too. None was searched for. In r²SCAN its bands' parts of the mean Hall coefficient for equal paths nearly cancel, so unequal scattering could change even its sign.", "r²SCAN": -0.37, "PBEsol": -0.216, "LAK": -0.451, "HSE06": -0.502, "r²SCAN with spin–orbit coupling": -0.274}, {"member": "SrPd2As2 (I4/mmm)", "note": "In HSE06 the program warned of a possible lower state, with a gap or unpaired spins, though true metals can get that warning too. None was searched for. For a field along at least one axis, the Hall coefficient's sign depends on the scattering. In r²SCAN its bands' parts of the mean Hall coefficient for equal paths nearly cancel, so unequal scattering could change even its sign.", "r²SCAN": -0.177, "PBEsol": 0.002, "LAK": -0.277, "HSE06": -0.31, "r²SCAN with spin–orbit coupling": -0.044}, {"member": "LaPd2As2 (I4/mmm)", "r²SCAN": 1.42, "PBEsol": 1.72, "LAK": 1.36, "HSE06": 1.56, "r²SCAN with spin–orbit coupling": 1.49}], "agreement": {"margin": 0.05, "all methods": {"on_each_member's_sign": {"agree": 2, "disagree": 0, "too_close_to_tell": 1}, "on_each_pair's_order": {"agree": 3, "disagree": 0}}, "PBEsol against r²SCAN": {"on_each_member's_sign": {"agree": 2, "disagree": 0, "too_close_to_tell": 1}, "on_each_pair's_order": {"agree": 3, "disagree": 0}, "mean_difference": 0.211, "mean_absolute_difference_as_percent_of_the_mean_size": 32.2, "mean_absolute_difference_in_changes_between_members_as_percent_of_their_mean_size": 8.2}, "LAK against r²SCAN": {"on_each_member's_sign": {"agree": 3, "disagree": 0}, "on_each_pair's_order": {"agree": 3, "disagree": 0}, "mean_difference": -0.0803, "mean_absolute_difference_as_percent_of_the_mean_size": 12.3, "mean_absolute_difference_in_changes_between_members_as_percent_of_their_mean_size": 2.2}, "HSE06 against r²SCAN": {"on_each_member's_sign": {"agree": 3, "disagree": 0}, "on_each_pair's_order": {"agree": 3, "disagree": 0}, "mean_difference": -0.0417, "mean_absolute_difference_as_percent_of_the_mean_size": 20.6, "mean_absolute_difference_in_changes_between_members_as_percent_of_their_mean_size": 15.3}, "r²SCAN with spin–orbit coupling against r²SCAN": {"on_each_member's_sign": {"agree": 2, "disagree": 0, "too_close_to_tell": 1}, "on_each_pair's_order": {"agree": 3, "disagree": 0}, "mean_difference": 0.0997, "mean_absolute_difference_as_percent_of_the_mean_size": 15.2, "mean_absolute_difference_in_changes_between_members_as_percent_of_their_mean_size": 3.5}}}, {"quantity": "the transverse magnetoresistance at 295 K, in 10 T and for a path of 10 nm, in %", "methods_and_checks": ["Plane-wave PAW DFT, on perfect crystals at zero pressure, some of which may really be disordered, or stable only at another pressure or temperature. The main method is r²SCAN. Every method takes the main one's 0 K lattice. The transport is semiclassical, and the scattering isn't calculated: all states are assumed to have equal paths. It's a mean over three axes at right angles, and has no lab check."], "members": [{"member": "CaPd2As2 (I4/mmm)", "note": "In HSE06 the program warned of a possible lower state, with a gap or unpaired spins, though true metals can get that warning too. None was searched for.", "r²SCAN": 0.49, "PBEsol": 0.55, "LAK": 0.44, "HSE06": 0.46, "r²SCAN with spin–orbit coupling": 0.47}, {"member": "SrPd2As2 (I4/mmm)", "note": "In HSE06 the program warned of a possible lower state, with a gap or unpaired spins, though true metals can get that warning too. None was searched for.", "r²SCAN": 0.6, "PBEsol": 0.65, "LAK": 0.53, "HSE06": 0.53, "r²SCAN with spin–orbit coupling": 0.57}, {"member": "LaPd2As2 (I4/mmm)", "r²SCAN": 0.89, "PBEsol": 1.0, "LAK": 0.82, "HSE06": 0.84, "r²SCAN with spin–orbit coupling": 0.86}], "agreement": {"margin": 0.01, "all methods": {"on_each_member's_sign": {"agree": 3, "disagree": 0}, "on_each_pair's_order": {"agree": 3, "disagree": 0}}, "PBEsol against r²SCAN": {"on_each_member's_sign": {"agree": 3, "disagree": 0}, "on_each_pair's_order": {"agree": 3, "disagree": 0}, "mean_difference": 0.0733, "mean_absolute_difference_as_percent_of_the_mean_size": 11.1, "mean_absolute_difference_in_changes_between_members_as_percent_of_their_mean_size": 15.0}, "LAK against r²SCAN": {"on_each_member's_sign": {"agree": 3, "disagree": 0}, "on_each_pair's_order": {"agree": 3, "disagree": 0}, "mean_difference": -0.0633, "mean_absolute_difference_as_percent_of_the_mean_size": 9.6, "mean_absolute_difference_in_changes_between_members_as_percent_of_their_mean_size": 5.0}, "HSE06 against r²SCAN": {"on_each_member's_sign": {"agree": 3, "disagree": 0}, "on_each_pair's_order": {"agree": 3, "disagree": 0}, "mean_difference": -0.05, "mean_absolute_difference_as_percent_of_the_mean_size": 7.6, "mean_absolute_difference_in_changes_between_members_as_percent_of_their_mean_size": 10.0}, "r²SCAN with spin–orbit coupling against r²SCAN": {"on_each_member's_sign": {"agree": 3, "disagree": 0}, "on_each_pair's_order": {"agree": 3, "disagree": 0}, "mean_difference": -0.0267, "mean_absolute_difference_as_percent_of_the_mean_size": 4.0, "mean_absolute_difference_in_changes_between_members_as_percent_of_their_mean_size": 2.5}}}]}